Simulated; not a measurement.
{"formula": "CdAl4As4Se", "space_group": "R3m", "property": "surface energy and band edges", "of": {"face": "(0 1 -1 2)", "terminations": ["Al, with As at 0.34 Å and Cd at 0.69 Å beneath it as cut", "As, with Al at 0.34 Å, As at 0.71 Å, Al at 1.05 Å and Se at 1.43 Å beneath it as cut"]}, "method": {"name": "r²SCAN on a slab", "program": "dft"}, "notes": ["The cut breaks 7.3 Al–As (2.46 to 2.47 Å) and 1.5 Cd–Se (2.65 Å) bonds per nm², for the two new faces together.", "The slab's two sides differ, so its energy and stress are their means, and any pair of numbers is in the order of the terminations.", "The slab is bare and stoichiometric. A learned potential (PET-OMat) chose its cut.", "The remaining notes are on the crystal's structure and ground state.", "The gap in r²SCAN is typically 20 to 30% too narrow, by our tests."], "caution": "Some of these results are doubtful; see the notes after them.", "values": {"mean_surface_energy_J_per_m2": null, "ionisation_energy_eV": null, "electron_affinity_eV": null}, "structure": {"cell": {"a": 4.05, "c": 50.354}, "sites": [["Cd", "3a", 0, 0, 0], ["Al", "3a", 0, 0, 0.1964], ["Al", "3a", 0, 0, 0.4], ["Al", "3a", 0, 0, 0.5944], ["Al", "3a", 0, 0, 0.7982], ["As", "3a", 0, 0, 0.0512], ["As", "3a", 0, 0, 0.2455], ["As", "3a", 0, 0, 0.4491], ["As", "3a", 0, 0, 0.8473], ["Se", "3a", 0, 0, 0.642]], "relaxed_in": "r²SCAN", "starting_structure": "a calculated one, made by putting other elements into a structure from the Materials Project or the Crystallography Open Database and relaxing it with the learned potential PET-OMat", "slab": {"atoms": 100, "thickness_A": 17.4, "surface_cell": {"a": 8.1, "b": 16.95, "gamma": 90.0}}}, "ground_state": {"method": "r²SCAN", "program": "dft", "energy_above_hull_meV_per_atom": 11, "magnetic_order": "none"}, "notes_on_the_results": {"notes": ["As cut, the slab has an electric field inside, from a polar cut or from charge that passes between its sides, and it wasn't relaxed. Another termination of this face needn't have one. Such a field tilts a slab's levels, and makes its energy depend on its thickness. So its figures are unreliable, and none is given as a value."], "on_the_method": {"known_error": "None applies, since it gives no value."}}, "run_times": {"this_property": ["The learned potential PET-OMat, first guess at the structure, which DFT may not use (10 atoms): 8 s on 4 vCPUs (Intel Xeon).", "The learned potential PET-OMat, screening and relaxations of candidate slabs, 5 runs (at most 128 atoms): from 35 s (1 face) to 7.0 min (14 faces) on 16 vCPUs, summing to 11 min.", "r²SCAN relaxation in a fixed cell, 4 runs (cell with vacuum): from 28 s (60 atoms, 3 k-points, 4 steps) to 98 s (80 atoms, 6 k-points, 5 steps) on 16 vCPUs (AMD EPYC), summing to 3.9 min.", "r²SCAN single point, 23 runs: from 22 s (50 atoms, 4 k-points, cell with vacuum) to 12 min (100 atoms, 28 k-points, cell with vacuum) on 16 vCPUs, summing to 47 min.", "r²SCAN single point, 9 runs: from 15 s (10 atoms, 72 k-points) to 50 s (60 atoms, 2 k-points, cell with vacuum) on 4 vCPUs (AMD EPYC), summing to 4.1 min.", "r²SCAN single point with band energies, 2 runs (cell with vacuum): 2.6 min (90 atoms, 6 k-points, bands at 17 k-points) and 2.8 min (80 atoms, 7 k-points, bands at 15 k-points) on 16 vCPUs (AMD EPYC).", "r²SCAN single point with band energies, 2 runs (10 atoms, bands at 1 k-point): 7 s (49 k-points) and 7 s (25 k-points) on 4 vCPUs (AMD EPYC).", "HSE06 single point with band energies (10 atoms, 49 k-points, bands at 1 k-point): 20 s on 16 vCPUs (AMD EPYC).", "HSE06 single point, 2 runs (cell with vacuum): 1.9 min (60 atoms, 2 k-points) and 3.0 min (50 atoms, 4 k-points) on 16 vCPUs (AMD EPYC).", "Together these used 20 vCPU-hours.", "These runs were for 8 cuts of its faces together."]}}